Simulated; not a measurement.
{"formula": "Pd9Sn2Sb", "space_group": "P4/mmm", "property": "Bader charges", "method": {"name": "r²SCAN, with Bader's analysis of the density", "program": "our DFT code", "known_error": "In our tests on over 100 crystals, our DFT code's and VASP's mean charges of an element differed by 0.01 e in the median, and by about 0.3 e at most, in perchlorates, where our DFT code's match a calculation with all the electrons."}, "notes": ["Sites are numbered by element in the order of the structure's list, and are given only where an element's atoms differ by 0.05 e or more.", "A Bader charge is not an oxidation state: in a salt it's usually smaller, and in an alloy it also counts how the atoms share the space.", "Our own script averages the atoms' charges, and gives any maximum of the density on a bond between two like atoms of a non-metal or metalloid to those atoms.", "Electrons between the atoms, as in an electride, count as an atom's unless the density has a maximum there.", "The values leave out spin–orbit coupling."], "structure": {"cell": {"a": 4.009, "c": 12.008}, "sites": [["Pd", "1a", 0, 0, 0], ["Pd", "2e", 0, 0.5, 0.5], ["Pd", "2g", 0, 0, 0.3327], ["Pd", "4i", 0, 0.5, 0.1667], ["Sn", "2h", 0.5, 0.5, 0.3351], ["Sb", "1c", 0.5, 0.5, 0]], "relaxed_in": "r²SCAN", "starting_structure": "a calculated one from the Alexandria database"}, "values": {"mean_charges_e": {"Pd": -0.26, "Sn": 0.86, "Sb": 0.65}, "charges_of_unlike_sites_e": {"Pd1": -0.21, "Pd2": -0.3, "Pd3": -0.29, "Pd4": -0.25}, "mean_basin_volumes_Å3": {"Pd": 16.1, "Sn": 15.6, "Sb": 17.1}}, "ground_state": {"method": "r²SCAN", "program": "our DFT code", "energy_above_hull_meV_per_atom": 17, "magnetic_order": "none"}, "run_times": {"this_property": ["Our DFT code, r²SCAN single point with Bader charges (12 atoms, 432 k-points): 32 s on 4 vCPUs (AMD EPYC)."]}}